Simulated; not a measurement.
{"formula": "Li2NbF6", "space_group": "P-31m", "property": "surface energy and band edges", "of": {"face": "(1 0 -1 0)", "termination": "LiF2, with NbF2 at 1.41 Å beneath it as cut"}, "method": {"name": "r²SCAN on a slab, with HSE06 for the band edges that are marked so", "program": "dft", "known_error": "Magnets with a gap are untested, and on ten faces of other crystals ionisation energies were on average 0.8 eV too low in r²SCAN and 0.4 eV off in HSE06, and up to 1.7 and 1.1 too low."}, "notes": ["The slab was started in the crystal's magnetic order, and no other was tried at the face.", "The band edges are the crystal's own, and leave out the face's states in the gap.", "The moments are sizes, for each element's outermost atoms, however deep those lie. Each is within a sphere whose radius is about 0.4 of its atom's shortest bond, so a change in that bond at the face changes the value by that alone.", "The cut breaks 17.7 Li–F (1.97 to 2.03 Å) bonds per nm², for the two new faces together.", "The slab's atoms weren't shaken in DFT, so any distortion that orders the orbitals at the face may have been missed. In our tests with a U on six faces whose ions have a choice of orbitals, shaking lowered two surface energies, by 12 and 23%.", "The slab is bare and stoichiometric. A learned potential (PET-OMat) chose its cut and starting positions, from which r²SCAN relaxed it, with its middle held. A reconstruction may have been missed.", "The remaining notes are on the crystal's structure and ground state.", "r²SCAN can choose the wrong magnetic order, or give one to a crystal that really has none."], "caution": "The crystal's structure or ground state is in some doubt; see the notes after the results.", "structure": {"cell": {"a": 4.914, "c": 4.628}, "sites": [["Li", "2c", "1/3", "2/3", 0], ["Nb", "1b", 0, 0, 0.5], ["F", "6k", 0.3251, 0, 0.2429]], "relaxed_in": "r²SCAN", "starting_structure": "a measured one from the Crystallography Open Database", "slab": {"atoms": 180, "thickness_A": 21.4, "surface_cell": {"a": 6.75, "b": 13.41, "gamma": 93.1}}}, "values": {"surface_energy_J_per_m2": 0.34, "ionisation_energy_eV": 3.9, "electron_affinity_eV": 3.16, "ionisation_energy_hse06_eV": 5.0, "electron_affinity_hse06_eV": 2.7, "gap_at_face_eV": 0.62, "filled_surface_states_above_valence_top_eV": 0.13, "tensile_surface_stress_averaged_over_directions_N_per_m": -0.4, "outer_atoms_move_out_from_slab_middle_A": {"F": -0.06, "Li": -0.23}, "moment_within_spheres_of_topmost_atoms_μB": {"Nb": 0.48}, "their_moment_within_spheres_in_the_crystal_μB": {"Nb": 0.5}}, "ground_state": {"method": "r²SCAN", "program": "dft", "energy_above_hull_meV_per_atom": 2, "magnetic_order": "antiferromagnetic", "kind_of_order_is_decided_in_this_method": false}, "notes_on_the_results": {"notes": ["The remaining notes are on the crystal's structure and ground state.", "The magnetic order is undecided, since the lowest states are too close to rank with confidence.", "In its magnetic order, a distortion strains the crystal by up to 1.5% and shifts atoms by up to 0.02 Å, which is averaged out in the structure that is given.", "Without a U, the gap in r²SCAN of a compound with moments on an open d shell can be several times too narrow."]}, "run_times": {"this_property": ["The learned potential PET-OMat, first guess at the structure, which DFT may not use (36 atoms): 15 s on 4 vCPUs (AMD EPYC).", "The learned potential PET-OMat, screening and relaxations of candidate slabs, 6 runs: from 9 s (at most 96 atoms) to 5.9 min (at most 200 atoms, 4 faces) on 16 vCPUs, summing to 16 min.", "r²SCAN relaxation in a fixed cell, 6 runs (spin-polarised, cell with vacuum): from 83 s (72 atoms, 12 k-points, 7 steps) to 14 min (288 atoms, 6 k-points, 6 steps) on 16 vCPUs, summing to 44 min.", "r²SCAN single point, 11 runs (spin-polarised): from 28 s (72 atoms, 6 k-points, cell with vacuum) to 10 min (288 atoms, 6 k-points, cell with vacuum) on 16 vCPUs, summing to 36 min.", "r²SCAN single point with band energies, 5 runs (spin-polarised): from 13 s (36 atoms, 18 k-points, bands at 1 k-point) to 19 min (288 atoms, 6 k-points, bands at 14 k-points, cell with vacuum) on 16 vCPUs, summing to 39 min.", "HSE06 single point with band energies (36 atoms, 18 k-points, bands at 4 k-points, spin-polarised): 30 s on 16 vCPUs (AMD EPYC).", "HSE06 single point, 2 runs (6 k-points, spin-polarised, cell with vacuum): 11 min (72 atoms) and 22 min (108 atoms) on 16 vCPUs (Intel Xeon).", "Together these used 45 vCPU-hours.", "These runs were for 3 cuts of its faces together."]}}